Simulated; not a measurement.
{"step": "SiHCl3* → SiHCl2* + Cl*", "covered_by": "CH2CHCH2*, 3 in the cell, or 2.9 a nm²", "face": "δ-Ni₂Si(100)", "about": "Part of a network of reactions for the thermal atomic layer deposition of Ni2Si on itself. The slab was cut from the crystal at rev-vdW-DF2's lattice (a = 5.016, b = 3.715, c = 7.040 Å), and is 6.9 Å thick, with its lowest 44% of atoms held and Ni outermost. In rev-vdW-DF2 it had the lowest surface energy, by only 1 to 3%, of 57 endings of 9 low-index faces that aren't polar, each in its smallest cell, at chemical potentials midway between those of the film's equilibria with its two neighbouring solids. In rev-vdW-DF2's tests of this slab with Cl, CO and an adatom, a finer k-mesh than the energies' moved an energy of adsorption by up to 0.007 eV (0.5%), a wider cell (where the site was the same) by 0.009 eV (0.7%), and more held layers by 0.07 eV (5.0%), where the percentages are of those energies' mean size. The film is taken to be this form of the crystal, though it may grow in another, or be amorphous.", "method": "Plane-wave PAW DFT in our DFT code. rev-vdW-DF2 made the structures and vibrations, from starts that learned potentials proposed, and r²SCAN+rVV10, optB88-vdW and RPBE are single points on those structures. optB88-vdW is close kin to rev-vdW-DF2, so their agreement shows little. RPBE has no dispersion, so it binds large fragments too weakly, to the slab and to each other. A star marks what is adsorbed. Energies are electronic, with no zero-point energy unless they say so. PET-MAD ran with D3 dispersion. The slab is Ni48Si24, with its lowest 32 atoms held, in a cell of 1.05 nm² by 25 Å, with a dipole correction. Its k-mesh is 2×2 shifted for structures and 3×3 for energies, which are extrapolated from a Gaussian smearing of 0.2 eV. Each energy had a search for lower electronic states. rev-vdW-DF2's also tested for a magnet, and the other methods have spin only where it found one. In a bond or a structure the slab's atoms are marked (s) and the layer's (l), and z is from the slab's highest atom under the layer alone. Atoms count as bonded within 1.22 times the sum of their covalent radii plus 0.1 Å, and hollows of different stacking aren't told apart. Wavenumbers are with the slab held still, so by the reduced mass the stretch of a bond to one of its atoms is too low, by up to about half where that atom is much the lighter. The layer is held still too, so the stretch of a heavy atom's bond to one of its light atoms can be several times too low. The layer's copies are spectators, and whatever the equation names is added to them. Every structure has that same count, which stay whole on the slab but are arranged anew, and its energy is taken against the layer alone, as its own search arranged it, which needn't be the lowest way. What is added can squeeze the spectators into the rest of a small cell, which can cost more than on a wide face at this coverage. Only a metal atom that is added, bare or in a complex, may bond to spectators, and not if one of its ligands is their like. Any other bond to one counts as another species, and so as another step. Whether such a layer would form, or last at a process's temperature, isn't tested here. Each reactant and product is at its lowest found, in a cell of its own with the whole layer. But SiHCl3* was sought by landing the free molecule, so a lower form may lie behind a barrier. A path may pass through such a form, and the values still count from the given one.", "the_layer_alone_in_rev-vdW-DF2": {"copies_by_their_bonds": {"C to 1 Ni (×3)": 3}}, "search": "The learned potential PET-MAD began 18 scans and 40 guesses with the bonds half made, tried tops in 80 further arrangements of the spectators, and refined the lowest. DFT tried 3 of its lowest paths, and a lower one may exist. Moves between sites, of the spectators too, are taken to be faster than the step.", "known_errors": ["Against 15 barriers of small molecules on Ru, Rh, Ir and NiAl, derived from measurements (three are those of functionals that match molecular beams, one of them RPBE), the mean absolute error was 0.41 eV (46% of the mean size) in rev-vdW-DF2, 0.50 (55%) in r²SCAN+rVV10, 0.35 (39%) in optB88-vdW and 0.16 (18%) in RPBE. On average rev-vdW-DF2 put the 7 from the gas 0.56 eV (77%) too low, the 5 splittings on the surface 0.29 eV (31%) too low and the 3 recombinations 0.28 eV (22%) too high. In rev-vdW-DF2, 29 differences between them of over 0.2 eV (0.87 on average) were 58% off, and 86% had the right sign. So rev-vdW-DF2 missed our pass mark (0.2 eV and 25%, with differences under 50% off and 85% right in sign). RPBE met it. Trends between faces are barely tested. No measured case had a halogen, a precursor or a large ligand, or was on Mo or a silicide.", "That check is of clean faces. Among spectators only two values were checked, water's binding among O on Ru and CO's barrier to burning among O on Rh (with 0.44 of a layer, against the measured 0.5), and the mean absolute error was 0.18 eV (20% of the mean size) in rev-vdW-DF2, 0.33 (37%) in r²SCAN+rVV10, 0.18 (21%) in optB88-vdW and 0.27 (30%) in RPBE. These are too few for a pass.", "A lower arrangement may exist. A fragment that is no step's reactant has seldom had such a start.", "Of 161 random states and tops on covered faces, a search twice as long from another seed found one lower by over 0.1 eV for 29 (18%), by 1.12 eV at most, and only a higher one for 25. It found one for 1 of the 2 that had none.", "In 14 random cases with no spin in the narrower cells, VASP's r²SCAN+rVV10 gave the saddles' heights over their two ends within 0.008 eV of this program's on average (1.0% of their mean size), and 0.04 eV at worst."], "outcome": "The top is a saddle that was converged on DFT's forces, with a negative curvature along its mode. DFT relaxations from its two sides gave the structures before and after it. Those could stop at 0.05 eV/Å, so either may be a shelf and no true minimum.", "top_above_the_reactants_eV": {"covered": {"rev-vdW-DF2": 0.42, "r²SCAN+rVV10": 0.35, "optB88-vdW": 0.51, "RPBE": 0.42, "range": "0.16 eV, 38% of their mean size (0.16 eV without RPBE)"}, "clean": {"rev-vdW-DF2": 0.26, "r²SCAN+rVV10": 0.28, "optB88-vdW": 0.28, "RPBE": 0.3}}, "top_above_the_free_molecule_eV": {"covered": {"rev-vdW-DF2": -0.25, "r²SCAN+rVV10": -0.38, "optB88-vdW": -0.23, "RPBE": 1.25, "range": "1.63 eV, 309% of their mean size (0.15 eV without RPBE)", "signs": "differ, but only by RPBE's"}, "clean": {"rev-vdW-DF2": -1.31, "r²SCAN+rVV10": -1.53, "optB88-vdW": -1.24, "RPBE": -0.32}}, "top_above_the_products_eV": {"covered": {"rev-vdW-DF2": 1.04, "r²SCAN+rVV10": 1.07, "optB88-vdW": 1.12, "RPBE": 0.85, "range": "0.27 eV, 26% of their mean size (0.08 eV without RPBE)"}, "clean": {"rev-vdW-DF2": 0.93, "r²SCAN+rVV10": 1.11, "optB88-vdW": 0.81, "RPBE": 0.74}}, "reaction_energy_eV": {"covered": {"rev-vdW-DF2": -0.62, "r²SCAN+rVV10": -0.71, "optB88-vdW": -0.62, "RPBE": -0.43, "range": "0.28 eV, 47% of their mean size (0.09 eV without RPBE)", "signs": "agree"}, "clean": {"rev-vdW-DF2": -0.68, "r²SCAN+rVV10": -0.83, "optB88-vdW": -0.53, "RPBE": -0.44}}, "rise_of_the_top_from_the_clean_face_eV": {"rev-vdW-DF2": 1.06, "r²SCAN+rVV10": 1.15, "optB88-vdW": 1.0, "RPBE": 1.57, "range": "0.57 eV, 48% of their mean size (0.15 eV without RPBE)", "signs": "agree"}, "entrance": "PET-MAD pressed the molecule through the layer onto the slab and lifted it off in several ways, and DFT relaxed only the highest point of the lowest one or two, with the height of its centre held and springs that keep its bonds from stretching far, which can raise it. A point whose layer then moved by over 0.8 Å is passed over, so the easiest way in may be lower. It lay 5.1 Å from the slab, and at -0.23 eV against the free molecule in rev-vdW-DF2. So no clear barrier over the gas was seen, but the potential may hide one further in. The layer moved by up to 0.3 Å in that relaxation, so a point further in may lie higher.", "rates": {"about": "By transition-state theory, at kT/h over the highest in free energy of the top and the two sides, with no tunnelling, diffusion or count of equivalent paths. Where two fragments meet, a constant is per site, and is to be multiplied by both coverages. The adsorbate's atoms vibrate harmonically on a rigid slab, with imaginary modes and those under 50 cm⁻¹ raised to that, which understates the entropy of what is loosely bound. They leave out the layer's own vibrations and the entropy of its arrangements.", "°C": [200, 300, 400], "forward": {"rev-vdW-DF2_zero_point_change_to_the_top_eV": -0.03, "rev-vdW-DF2_prefactor_over_the_top_at_300_°C_per_s": "2.6e+12", "log10_rate_constant_per_s": {"rev-vdW-DF2": [8.2, 9.0, 9.5], "r²SCAN+rVV10": [8.9, 9.5, 10.0], "optB88-vdW": [7.3, 8.2, 8.8], "RPBE": [8.2, 9.0, 9.5], "range": [1.6, 1.3, 1.2], "range_without_RPBE": [1.6, 1.3, 1.2]}}, "backward": {"rev-vdW-DF2_zero_point_change_to_the_top_eV": -0.06, "rev-vdW-DF2_prefactor_over_the_top_at_300_°C_per_s": "2.0e+12", "log10_rate_constant_per_s": {"rev-vdW-DF2": [1.8, 3.6, 5.0], "r²SCAN+rVV10": [1.5, 3.4, 4.8], "optB88-vdW": [0.9, 2.9, 4.3], "RPBE": [3.9, 5.4, 6.4], "range": [3.0, 2.5, 2.1], "range_without_RPBE": [0.9, 0.7, 0.7]}}, "from_the_gas": {"about": "Of an ideal gas that is trapped at every collision, and then either leaves or takes this step, on 15 sites a nm². It assumes a free way to where the path begins, which may be a ready hole in the layer, so the real chance may be orders of magnitude lower.", "collisions_per_site_and_s_at_10_Pa": [6900.0, 6300.0, 5800.0], "log10_chance_per_collision_if_the_way_in_is_free": {"rev-vdW-DF2": [-2.0, -2.3, -2.5], "r²SCAN+rVV10": [-0.7, -1.2, -1.6], "optB88-vdW": [-2.2, -2.5, -2.7], "RPBE": [-18.0, -15.5, -13.8], "range": [17.3, 14.3, 12.2], "range_without_RPBE": [1.5, 1.3, 1.1]}}}, "in_rev-vdW-DF2": {"apart": {"SiHCl3*": "Cl to 1 Ni; Si to 1 Ni; H to 1 Ni", "Cl*": "Cl to 1 Ni and 1 Si", "SiHCl2*": "Si to 1 Ni"}, "along_the_path": {"before": {"eV_against_the_top_on_the_structures_mesh": -0.13, "parting_Cl1–Si2_Å": 2.27, "bonded": "Cl to 1 Ni (×2); Si to 2 Ni and 1 Si; H to 1 Ni"}, "top": {"eV_against_the_top_on_the_structures_mesh": 0.0, "parting_Cl1–Si2_Å": 2.83, "bonded": "Cl to 1 Ni (×2); Si to 2 Ni and 1 Si; H to 1 Ni"}, "after": {"eV_against_the_top_on_the_structures_mesh": -0.48, "parting_Cl1–Si2_Å": 4.58, "bonded": "Cl to 1 Ni and 1 Si; Si to 2 Ni and 1 Si; H to 1 Ni; Cl to 1 Ni"}}, "at_the_top": {"bonds_to_the_slab_Å": {"Cl1–Ni(s)": [2.21], "Si2–Ni(s)": [2.22, 2.35], "Si2–Si(s)": [2.77], "H3–Ni(s)": [1.54], "Cl4–Ni(s)": [2.35]}, "own_bonds_Å": {"Si2–H3": 1.84, "Si2–Cl4": 2.29, "Si2–Cl5": 2.09}, "bader_charge_e": -0.6, "bader_charges_e": {"Cl1": -0.56, "Si2": 1.58, "H3": -0.28, "Cl4": -0.62, "Cl5": -0.72}, "work_function_eV": {"the_layer_alone": 4.24, "with_it": 4.75}, "wavenumbers_cm-1": "131i 61 88 104 123 165 176 186 216 245 316 493 510 633 1742", "to_the_nearest_spectators_Å": ["Cl1–H(l) 2.50", "Cl5–H(l) 2.79", "Cl1–H(l) 2.86"], "structure_Å": "Cl1 0.00 0.00 2.02; Si2 2.75 -0.12 1.34; H3 2.04 -1.82 1.40; Cl4 2.28 2.11 1.59; Cl5 3.62 -0.35 3.22; Ni(s) -0.34 0.54 -0.10; Si(s) 1.84 0.32 -1.24; Ni(s) 4.03 -0.02 -0.62; Ni(s) 2.34 -1.75 -0.11; Ni(s) 1.43 2.49 -0.57; H(l) -1.54 1.97 1.98; H(l) 4.31 -2.71 1.92; H(l) -0.88 -2.72 1.92"}}, "notes": ["In RPBE the reactant lies above the free molecule at this structure, so barriers and rates from that state mean little there."], "doubts": ["Some of these results are doubtful; see the notes after them."], "notes_on_the_results": {"doubts": ["SiHCl3* has a pose 0.34 eV lower in rev-vdW-DF2 that counts as broken, though its Si–H distance is only 1.92 Å, so its energy depends on where a bond is taken to end.", "In rev-vdW-DF2 3 of 5 starts of SiHCl3* didn't stay as they were. The lowest of those became SiCl3* + H*, 0.34 eV below the given state, which may be short-lived.", "In rev-vdW-DF2 3 of 5 starts of SiHCl3* on the clean face didn't stay as they were. The lowest of those became SiCl3* + H*, 0.17 eV below the given state, which may be short-lived.", "On PET-MAD 28 of 112 starts of SiHCl3* on the clean face broke up, so it may split as it lands. Its state is only the lowest that stayed whole."]}, "run_times": ["a search for a fragment's layers with the learned potential PET-MAD (152 atoms): 7,235 s on 16 vCPUs (AMD EPYC).", "anneals by molecular dynamics, and relaxations with a learned potential, and not DFT (96 atoms): 108 s on one shared H100.", "relaxations with a learned potential, and not DFT (96 atoms): 2 s on one shared H100.", "rev-vdW-DF2 relaxation of a slab in our DFT code, 5 runs (96 atoms): 134 to 288 s each on 16 vCPUs (AMD EPYC).", "rev-vdW-DF2 single point on a slab in our DFT code, with a search for lower electronic states, 3 runs (96 to 101 atoms): 38 to 431 s each on 16 vCPUs (AMD EPYC).", "a search for a fragment's poses with the learned potential PET-MAD (77 atoms): 508 s on 16 vCPUs (AMD EPYC).", "a search for a step's saddles with the learned potential PET-MAD, 2 runs (77 to 101 atoms): 1,104 to 2,905 s each on 16 vCPUs (AMD EPYC, Intel Xeon).", "a search for a fragment's poses among spectators with the learned potential PET-MAD (101 atoms): 1,062 s on 16 vCPUs (Intel Xeon).", "rev-vdW-DF2 search for a saddle and its ends in our DFT code, with the learned potential PET-MAD choosing the steps (101 atoms): 877 s on 16 vCPUs (AMD EPYC).", "r²SCAN+rVV10 single point on a slab in our DFT code, with a search for lower electronic states, 2 runs (96 to 101 atoms): 183 to 339 s each on 16 vCPUs (AMD EPYC, Intel Xeon).", "optB88-vdW single point on a slab in our DFT code, with a search for lower electronic states, 2 runs (96 to 101 atoms): 65 to 168 s each on 16 vCPUs (AMD EPYC, Intel Xeon).", "RPBE single point on a slab in our DFT code, with a search for lower electronic states, 2 runs (96 to 101 atoms): 63 to 71 s each on 16 vCPUs (AMD EPYC).", "rev-vdW-DF2 force constants of an adsorbate by finite differences in our DFT code (101 atoms): 867 s on 16 vCPUs (Intel Xeon)."]}